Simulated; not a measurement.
{"material": "HfO2 with Sn on 37.5% of the cation sites, stress-free", "wanted": "its permittivity, stiffness and piezoelectric constants", "series": ["Fluorite oxides with 12 Sn on cation sites, in a cell of 32 formula units, stress-free: the host changes", "HfO2 with 12 X on cation sites, in a cell of 32 formula units, stress-free: the element X changes", "HfO2 with n Sn on cation sites, in a cell of 32 formula units, stress-free: the number n changes"], "method": "Plane-wave PAW DFT in our DFT code, at 0 K, in a neutral periodic cell of 32 formula units, Hf20Sn12O64, with a smooth cutoff centred at 570 eV (510 in HSE06). Structures were searched with the learned potential PET-MAD, and relaxed on the forces of r²SCAN+rVV10. The cations are in one fixed quasi-random arrangement. The search for the tetragonal phase leans against forms in which Hf and Zr lose their eighth bond, so such a form can lie lower. The cell's edges are relaxed and its angles held, but for the monoclinic one. Values in r²SCAN, PBEsol, LDA and HSE06 are each relaxed again in that functional, on its own lattice. Gaps are between the last filled and the first empty level on four k-points that include Γ, after a search for lower electronic states. Optical permittivities and Born charges are by perturbation theory, on k-points that our DFT code refines. The ions' harmonic response, the stiffness and the Berry phases are by finite differences on the k-point (¼, ¼, ¼), and in HSE06 on those four points.", "definitions": "Permittivities are relative and at fixed strain, stiffnesses are at fixed field, and piezoelectric constants are the proper ones. All are those of one domain, with no part from moving walls, hopping defects or a change of phase. Axes 1, 2 and 3 are x, y and z, which lie along or near each cell's a, b and c. In the polar phase a is the long axis, and c points along the polarisation as counted from the fluorite structure. The tetragonal phase has a cell like the fluorite's, and its fourfold axis is that of its largest shift, which is usually a. d33f is along c, with the plane across it clamped. A mean is a third of the trace. The effective polar frequency is that at which one vibration with all the Born charges' strength would give the ions' part of the permittivity. The shifts are means along axis 3, for a field or a strain along it, and linearity is tested only there. Coordinations are Hoppe's effective ones.", "known_errors": ["Mean errors of r²SCAN+rVV10 against measurements at room temperature, with marks that were set beforehand: monoclinic and polar fluorites' static permittivity, 17% on 4 values (mark 25%); bulk yttria-stabilised zirconia's static permittivity, 21% on 4 values (mark 20%) and 44% on 1 change with doping, which misses; doped tetragonal and cubic films' static permittivity, 41% on 6 values (mark 25%), which misses; yttria-stabilised zirconia's optical permittivity, 9% on 1 value (mark 10%).", "For HfO2 and its alloys alone, the sizes were off by these amounts: static permittivity −31 to +145% (8 values).", "For ZrO2 and its alloys alone, the sizes were off by these amounts: static permittivity −11 to +27% (6 values); optical permittivity +9% (1 value).", "Laboratories differ by up to about half on these permittivities. Stiffnesses, piezoelectric constants, strained films and uncompensated vacancies weren't checked against measurements.", "Against denser k-meshes, in one or two doped cells, the semilocal permittivities, stiffnesses and e33 moved by 0.2% at most, and the shears' e by under 2%, but the one k-point splits tetragonal HfO2's two equal principal values by up to 6%.", "In 16 polar cells VASP, along our DFT code's patterns of shifts, differed on average by 2.9% in the ions' part of ε33, 3.7% in e33 and 0.6% in C33.", "In 3 doped hafnias, the standard deviation between two or three quasi-random arrangements was 0 to 2% in the monoclinic phase's mean static permittivity, 1 to 5% in the polar one's, 18 to 39% in the tetragonal one's and 7 to 43% in e33.", "In 5 doped zirconias, the standard deviation between two or three quasi-random arrangements was 0 to 1% in the monoclinic phase's mean static permittivity, 1 to 10% in the polar one's, 2 to 7% in the tetragonal one's and 3 to 32% in e33."], "doubts": ["Some of these results are doubtful; see the notes after them."], "phases": {"polar orthorhombic (Pca2₁)": {"not_found": "It relaxed to a structure nearer to the Pbcn phase. It ended 0.04 Å rms from the pure Pbcn phase, with 0 atoms over 0.7 Å from its sites, and 0% of the way to the monoclinic phase."}, "tetragonal (P4₂/nmc)": {"mean_static_permittivity": {"r²SCAN+rVV10": 33.9, "r²SCAN": 31.3, "PBEsol": 35.5, "LDA": 39.3, "HSE06": 30.6}, "static_permittivity's_principal_values": {"r²SCAN+rVV10": [16.2, 40.6, 44.8], "r²SCAN": [16.2, 35.8, 42.0], "PBEsol": [17.4, 41.7, 47.5], "LDA": [17.2, 48.3, 52.3], "HSE06": [16.0, 34.5, 41.2]}, "mean_optical_permittivity": {"r²SCAN+rVV10": 4.6, "r²SCAN": 4.58, "PBEsol": 5.08, "LDA": 5.07, "HSE06": 4.31}, "Hill_bulk_and_shear_moduli_GPa": {"r²SCAN+rVV10": [186, 65]}, "gap_eV": {"r²SCAN+rVV10": 3.62, "r²SCAN": 3.61, "PBEsol": 2.87, "LDA": 3.04, "HSE06": 4.69}, "lattice_constants_A": {"r²SCAN+rVV10": [5.284, 5.034, 5.081], "r²SCAN": [5.318, 5.044, 5.091], "PBEsol": [5.283, 5.042, 5.088], "LDA": [5.219, 5.003, 5.046], "HSE06": [5.321, 5.039, 5.087]}, "share_of_Hf_and_Zr_with_eight_bonds_of_those_that_vacancies_allow": {"r²SCAN+rVV10": 0.55, "r²SCAN": 0.55, "PBEsol": 0.55, "LDA": 0.65, "HSE06": 0.55}, "what_explains_them_in_r²SCAN+rVV10": {"volume_per_cation_site_A3": 33.79, "density_g_per_cm3": 9.243, "by_element": {"Sn": {"coordination": 5.8, "bond_A": 2.069, "bader_charge_e": 2.59, "mean_born_charge_e": 4.38, "shift_against_O_pm_per_MV_per_cm": 8.4}, "Hf": {"coordination": 6.3, "bond_A": 2.124, "bader_charge_e": 2.74, "mean_born_charge_e": 5.17, "shift_against_O_pm_per_MV_per_cm": 13.75}, "O": {"coordination": 3.1, "bond_A": 2.105, "bader_charge_e": -1.34, "mean_born_charge_e": -2.44}}, "largest_shear_stress_that_the_held_shape_leaves_GPa": 0.7, "anions'_mean_tetragonal_shift_along_a_b_c_A": [0.36, 0.02, 0.01], "effective_polar_frequency_per_cm": 217, "ions'_part_of_the_permittivity_33": {"linear": 40.0, "between fields of ±1 MV/cm": 250.3}}}, "monoclinic (P2₁/c)": {"static_permittivity's_principal_values": {"r²SCAN+rVV10": [14.1, 20.6, 29.8], "PBEsol": [14.8, 19.7, 26.0], "LDA": [14.2, 18.6, 24.8]}, "mean_optical_permittivity": {"r²SCAN+rVV10": 4.43, "PBEsol": 4.9, "LDA": 4.89}, "Hill_bulk_and_shear_moduli_GPa": {"r²SCAN+rVV10": [102, 43]}, "gap_eV": {"r²SCAN+rVV10": 3.84, "PBEsol": 2.96, "LDA": 3.03}, "lattice_constants_A": {"r²SCAN+rVV10": [5.479, 5.132, 5.001], "PBEsol": [5.436, 5.133, 5.046], "LDA": [5.36, 5.087, 5.026]}, "no_value": {"r²SCAN": "It relaxed to a structure nearer to the Pbcn phase. It ended 0.05 Å rms from the pure Pbcn phase, with 0 atoms over 0.7 Å from its sites, and -1% of the way to the monoclinic phase.", "HSE06": "It relaxed to a structure nearer to the Pbcn phase. It ended 0.06 Å rms from the pure Pbcn phase, with 0 atoms over 0.7 Å from its sites, and -1% of the way to the monoclinic phase."}, "what_explains_them_in_r²SCAN+rVV10": {"angles_deg": [90.0, 90.0, 95.0], "volume_per_cation_site_A3": 35.02, "density_g_per_cm3": 8.918, "by_element": {"Sn": {"coordination": 5.9, "bond_A": 2.069, "bader_charge_e": 2.6, "mean_born_charge_e": 4.39, "shift_against_O_pm_per_MV_per_cm": 0.58}, "Hf": {"coordination": 5.9, "bond_A": 2.094, "bader_charge_e": 2.74, "mean_born_charge_e": 5.18, "shift_against_O_pm_per_MV_per_cm": 0.85}, "O": {"coordination": 3.0, "bond_A": 2.088, "bader_charge_e": -1.34, "mean_born_charge_e": -2.44}}, "effective_polar_frequency_per_cm": 284, "ions'_part_of_the_permittivity_33": {"linear": 16.2, "between fields of ±1 MV/cm": 16.3}}}}, "changes": {"from": "HfO2, stress-free", "the tetragonal phase's mean static permittivity": {"r²SCAN+rVV10": -45.7, "r²SCAN": -90.8, "PBEsol": -49.9, "LDA": -16.9, "HSE06": -50.7, "methods_agree_on_the_sign": "yes"}, "the monoclinic phase's mean static permittivity": {"methods_agree_on_the_sign": "yes"}}, "r²SCAN+rVV10_structure_of_the_tetragonal_phase": {"cell_A": [[10.568, 0.0, 0.0], [0.0, 10.068, 0.0], [0.0, 0.0, 10.162]], "fractional_positions": {"Sn": "0.9752 0.0029 0.9998; 0.9707 0.9953 0.4967; 0.0227 0.2396 0.2617; 0.2193 0.5023 0.2485; 0.4955 0.2721 0.2555; 0.5074 0.4955 0.4992; 0.4839 0.7359 0.7419; 0.7250 0.2557 0.9889; 0.7774 0.4969 0.2440; 0.7773 0.5021 0.7509; 0.7247 0.7456 0.0067; 0.7254 0.7410 0.5097", "Hf": "0.0167 0.2362 0.7662; 0.9948 0.5017 0.9936; 0.9897 0.4985 0.5006; 0.0163 0.7626 0.2268; 0.0164 0.7621 0.7330; 0.2751 0.0044 0.2582; 0.2787 0.9987 0.7536; 0.2532 0.2516 0.0100; 0.2440 0.2479 0.5134; 0.2309 0.5010 0.7451; 0.2579 0.7600 0.9914; 0.2480 0.7517 0.4846; 0.5126 0.0036 0.0048; 0.5103 0.0014 0.5014; 0.4917 0.2611 0.7549; 0.4944 0.5047 0.9981; 0.4901 0.7422 0.2469; 0.7573 0.9936 0.2488; 0.7583 0.0002 0.7496; 0.7344 0.2531 0.4874", "O": "0.1763 0.1483 0.1674; 0.0941 0.1226 0.4105; 0.1708 0.1362 0.6660; 0.1012 0.1276 0.9161; 0.0884 0.3801 0.1310; 0.1488 0.3702 0.3828; 0.0873 0.3727 0.6287; 0.1528 0.3723 0.8837; 0.1543 0.6294 0.1071; 0.0822 0.6175 0.3602; 0.1497 0.6223 0.6060; 0.0886 0.6175 0.8574; 0.1015 0.8765 0.0818; 0.1691 0.8553 0.3309; 0.0971 0.8704 0.5809; 0.1738 0.8527 0.8324; 0.4178 0.1288 0.1453; 0.3455 0.1090 0.4123; 0.4236 0.1051 0.6516; 0.3524 0.1154 0.9008; 0.3435 0.3894 0.1434; 0.3975 0.3640 0.4011; 0.3350 0.3571 0.6533; 0.3983 0.3667 0.8961; 0.4035 0.6452 0.0994; 0.3356 0.6254 0.3481; 0.3940 0.6113 0.6101; 0.3427 0.6223 0.8580; 0.3543 0.8890 0.1142; 0.4107 0.8753 0.3711; 0.3507 0.8645 0.6169; 0.4180 0.8739 0.8718; 0.6712 0.1057 0.1079; 0.5923 0.1367 0.3654; 0.6678 0.1045 0.6063; 0.5995 0.1363 0.8683; 0.5837 0.3545 0.0999; 0.6465 0.3910 0.3536; 0.5806 0.3433 0.5988; 0.6474 0.3910 0.8539; 0.6484 0.6112 0.1415; 0.5774 0.6483 0.3989; 0.6480 0.6022 0.6383; 0.5856 0.6496 0.8904; 0.6009 0.8676 0.1372; 0.6616 0.8896 0.3921; 0.5987 0.8592 0.6382; 0.6712 0.9016 0.8980; 0.9193 0.1071 0.1589; 0.8379 0.1129 0.3941; 0.9159 0.1108 0.6497; 0.8499 0.1369 0.8885; 0.8362 0.3802 0.0897; 0.9009 0.3674 0.3544; 0.8330 0.3816 0.5980; 0.9122 0.3886 0.8469; 0.9122 0.6104 0.1473; 0.8303 0.6104 0.4041; 0.9096 0.6155 0.6460; 0.8393 0.6273 0.9003; 0.8508 0.8646 0.1070; 0.9137 0.8793 0.3457; 0.8453 0.8652 0.6098; 0.9215 0.8974 0.8417"}}, "notes_on_the_results": {"doubts": ["In every method the tetragonal cell has distorted with the cell's own period, and only 55 to 65% of the Hf and Zr that could have eight bonds keep them. That can halve its permittivity.", "The tetragonal phase's ions don't respond linearly to fields of ±1 MV/cm in r²SCAN+rVV10, so its linear values may hold only for much smaller ones.", "In every method the monoclinic cell lies 25 to 31% of the way from the pure phase to another monoclinic variant or the tetragonal phase, so its permittivity can be far from an undistorted one's."]}, "run_times": ["one phase's search with PET-MAD, and its r²SCAN+rVV10 relaxations in our DFT code, 3 runs (96 atoms): 330 to 641 s each on 4 vCPUs (AMD EPYC).", "one phase's search with PET-MAD, and its r²SCAN+rVV10 relaxations in our DFT code, 3 runs (96 atoms): 230 to 571 s each on 8 vCPUs (AMD EPYC).", "r²SCAN+rVV10 relaxations and responses to fields and strains, for 2 phases, in our DFT code (96 atoms): 1,949 s on 16 vCPUs (AMD EPYC).", "the phases relaxed again in r²SCAN, in our DFT code, with steps from PET-MAD (96 atoms): 137 s on 8 vCPUs (AMD EPYC).", "r²SCAN relaxations and responses to fields and strains, for 1 phase, in our DFT code (96 atoms): 494 s on 16 vCPUs (AMD EPYC).", "the phases relaxed again in PBEsol, in our DFT code, with steps from PET-MAD (96 atoms): 86 s on 8 vCPUs (AMD EPYC).", "PBEsol relaxations and responses to fields and strains, for 2 phases, in our DFT code (96 atoms): 799 s on 16 vCPUs (AMD EPYC).", "the phases relaxed again in LDA, in our DFT code, with steps from PET-MAD (96 atoms): 92 s on 8 vCPUs (AMD EPYC).", "LDA relaxations and responses to fields and strains, for 2 phases, in our DFT code (96 atoms): 692 s on 16 vCPUs (AMD EPYC).", "HSE06 relaxations and responses to fields and strains, for 2 phases, in our DFT code (96 atoms): 249 s on one H200."]}